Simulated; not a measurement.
{"formula": "Y2Cu2Sb", "space_group": "P4/mbm", "property": "Mössbauer parameters", "of": {"nucleus": "121Sb"}, "method": {"name": "r²SCAN", "program": "dft", "known_error": "In our tests its isomer shifts missed 16 measured ones by 0.5 mm/s on average, and its quadrupole couplings missed 83 measured ones of various elements, three of them Sb's, by 10% in the median."}, "notes": ["The parameters are for atoms at rest. Velocities are for the γ ray of 37.13 keV. The coupling is eQVzz, for the ground level's tabulated quadrupole moment Q of −543 mb (Stone, IAEA, INDC(NDS)-0833, 2021).", "The isomer shift is against InSb, from the density at the nucleus by a straight line that is fitted to the measured shifts of 16 sites. In our tests that line put InSb itself at +0.47 mm/s, and not at zero. How well it ranks similar crystals hasn't been tested.", "Spin–orbit coupling is left out, which can move the gradients at and beside Sb. In our tests it moved some heavy elements' by next to nothing, and Bi's in Bi₂Se₃ by over half."], "values": {"sites": {"Sb": {"isomer_shift_mm_per_s": 1.5, "quadrupole_coupling_mm_per_s": 7.56, "Vzz_1e21_V_per_m2": -17.2, "asymmetry": 0, "Vzz_axis": "along c"}}}, "structure": {"cell": {"a": 7.189, "c": 4.083}, "sites": [["Y", "4g", 0.1716, 0.6716, 0], ["Cu", "4h", 0.3804, 0.8804, 0.5], ["Sb", "2b", 0, 0, 0.5]], "relaxed_in": "r²SCAN", "starting_structure": "a calculated one from the Alexandria database"}, "ground_state": {"method": "r²SCAN", "program": "dft", "energy_above_hull_meV_per_atom": 125, "magnetic_order": "none"}, "notes_on_the_results": {"notes": ["By Löwdin's projections, Sb's valence shell holds 1.56 s and 3.93 p electrons, of which the p orbital along the axis of Vzz holds 1.38 electrons, and the two across it 1.28 each on average. These counts move charge from anions to cations, so they compare only between sites with like neighbours, and to about 0.03 electron. In our tests an imbalance of under 0.2 electron followed the gradient poorly. In a few test crystals an s electron was worth about −19 mm/s of shift, and a p electron +1."]}, "run_times": {"this_property": ["r²SCAN single point with electric field gradients (10 atoms, 1,792 k-points): 13 s on 16 vCPUs (Intel Xeon).", "r²SCAN single point with electric field gradients (10 atoms, 882 k-points): 49 s on 4 vCPUs (Intel Xeon).", "r²SCAN single point (10 atoms, 400 k-points): 41 s on 4 vCPUs (Intel Xeon).", "Together these used 9.5 vCPU-minutes."]}}